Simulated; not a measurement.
{"material": "amorphous Ni₈₀Al₂₀", "nominal_atomic_percent": {"Al": 20.0, "Ni": 80.0}, "how_its_cells_were_made": "The learned potential PET-MAD-S 1.6 cooled 6 melts of about 100 atoms (starting temperature 1700 to 1900 K) at 20 to 190 K/ps, with its pressure corrected to DFT's, to 45% of their starting temperature, and then to 300 K in a few ps. VASP, in r²SCAN at one k-point, with collinear spin from a ferromagnetic start, then relaxed each glass's atoms and volume at 0 K. So fast a quench leaves more disorder than a real glass has, and the composition may really crystallise or unmix.", "cell": "Number 3 of 4. One cell's values scatter about the glass's.", "atoms_in_the_cell": {"Al": 20, "Ni": 80}, "structure": {"method": "A learned potential's quench, relaxed in r²SCAN by VASP.", "cubic_cell_side_angstrom": 10.386, "positions_angstrom": {"Al": [[6.54, 4.56, 3.32], [3.93, 4.75, 0.88], [9.75, 3.93, 7.67], [8.28, 1.0, 5.11], [5.84, 1.2, 9.03], [5.94, 8.9, 2.07], [9.9, 8.6, 7.62], [4.49, 1.86, 5.2], [10.38, 1.02, 7.1], [7.32, 7.05, 8.1], [10.04, 2.9, 1.04], [0.52, 3.64, 3.69], [8.38, 6.35, 0.13], [1.41, 9.44, 3.65], [3.2, 0.68, 1.61], [3.4, 6.0, 7.89], [8.85, 5.65, 4.22], [2.82, 0.19, 8.74], [4.88, 7.95, 8.51], [4.43, 5.64, 4.82]], "Ni": [[6.52, 5.2, 1.03], [2.6, 1.29, 3.81], [6.04, 10.21, 5.06], [9.97, 9.58, 5.44], [9.46, 6.27, 8.2], [7.12, 10.18, 0.23], [2.37, 1.16, 6.19], [1.73, 9.39, 6.84], [1.83, 2.31, 8.22], [4.01, 7.33, 0.42], [6.61, 9.42, 8.46], [9.97, 6.8, 1.7], [1.41, 1.26, 0.13], [3.66, 3.95, 6.58], [4.51, 9.99, 7.07], [4.65, 9.69, 10.3], [6.01, 3.88, 5.59], [5.54, 5.86, 6.97], [3.68, 1.99, 10.13], [0.8, 6.06, 3.68], [9.42, 10.24, 3.23], [5.46, 5.68, 9.37], [8.6, 0.34, 8.67], [0.43, 7.51, 9.91], [9.73, 7.96, 3.63], [2.17, 5.94, 9.98], [10.21, 4.89, 9.94], [7.29, 0.46, 2.59], [0.98, 4.91, 1.62], [0.75, 1.12, 2.35], [7.59, 8.75, 4.19], [2.21, 5.61, 5.65], [2.64, 8.21, 8.79], [0.43, 9.91, 9.32], [0.33, 1.39, 4.71], [5.93, 3.59, 7.94], [10.02, 2.19, 9.2], [8.83, 4.68, 2.03], [3.61, 8.84, 2.38], [7.84, 5.03, 6.69], [1.53, 4.65, 7.99], [2.28, 9.23, 0.43], [2.85, 7.38, 4.04], [5.56, 1.29, 1.12], [5.68, 3.34, 10.28], [8.94, 3.32, 5.31], [5.13, 8.13, 4.21], [5.02, 6.47, 2.48], [10.31, 5.45, 5.99], [9.32, 0.56, 0.76], [3.46, 9.71, 4.91], [8.08, 2.42, 7.62], [8.66, 8.58, 9.69], [6.68, 6.35, 4.88], [1.95, 7.2, 1.75], [8.68, 7.39, 5.97], [1.25, 6.94, 7.54], [0.9, 7.65, 5.4], [2.91, 3.54, 4.42], [2.33, 2.96, 2.01], [1.13, 3.26, 6.06], [6.43, 7.72, 0.06], [7.92, 9.68, 6.62], [7.48, 6.8, 2.56], [4.12, 1.95, 7.65], [0.28, 9.1, 1.46], [6.58, 2.2, 4.03], [8.35, 8.75, 1.69], [8.98, 2.24, 3.08], [6.31, 1.45, 6.65], [7.77, 4.47, 9.21], [3.74, 3.98, 8.95], [4.64, 3.01, 2.66], [4.89, 0.47, 3.22], [1.75, 3.59, 10.18], [7.8, 2.16, 10.09], [3.58, 7.73, 6.33], [6.09, 8.19, 6.36], [2.94, 5.26, 2.93], [7.15, 2.89, 1.78]]}}, "density": {"method": "The volume that VASP's r²SCAN gave after the learned potential's quench.", "known_error": "Against 31 measured amorphous metals it was 3% high on average, and its root-mean-square error in a change was 9%.", "g_per_cm3": 7.76}}